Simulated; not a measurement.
{"formula": "Li2O2", "space_group": "C2/m", "property": "point defect", "of": {"defect": "Li vacancy"}, "method": {"name": "r²SCAN supercell at one k-point, searched from several starting structures in PBEsol, corrected for its size, and set against HSE06's band edges", "program": "VASP 6.6.1, with our DFT code for the band edges and the permittivity, and pydefect 0.10.1 for the correction", "known_error": "This sort of defect wasn't checked systematically, but donors' levels deeper than 0.1 eV were 0.4 eV from measured ones on average, and anion vacancies' 0.6 eV, and localised holes were up to 0.8 eV too deep; formation energies were 0.5 eV off for Schottky and Frenkel pairs, nearly all in halides, and a like calculation of neutral oxygen vacancies was 0.8 eV off."}, "notes": ["Charges from +3 to −1 were calculated, in a supercell of 96 atoms whose images lie 10.4 Å apart. There, at one mean-value k-point, away from Γ, VASP relaxed eleven defect structures with PBEsol, and then, with r²SCAN, the best at each charge that the defect held. A relaxation stops, often at its first step in the second functional, once it is predicted to gain under 4 meV more in the first or 8 meV in the second, and that gain is counted. One that runs out of steps may have up to 50 meV left. The size correction (after Kumagai and Oba) uses a static permittivity of 4.3 to 10.1 by axis.", "The remaining notes are on the crystal's structure and ground state.", "The gap in r²SCAN is typically 20 to 30% too narrow, by our tests."], "caution": "Some of these results are doubtful; see the notes after them.", "structure": {"cell": {"a": 5.631, "b": 3.473, "c": 3.885, "beta": 112.48}, "sites": [["Li", "4i", 0.2167, 0, 0.2509], ["O", "4i", 0.1133, 0, 0.6837]], "relaxed_in": "r²SCAN", "starting_structure": "a calculated one from the Alexandria database"}, "values": {"host_band_gap_eV": 4.9, "stable_charges": [0, -1], "further_charges_may_be_stable": true, "transition_levels": [{"charges": "0/-1", "above_valence_band_eV": 2.06, "below_conduction_band_eV": 2.85, "kind": "hole localised at the defect"}], "formation_energy_with_fermi_level_at_valence_band_top_eV": {"0": 0.38, "-1": 2.43}, "formation_energy_with_fermi_level_in_mid_gap_eV": -0.02, "growth_for_these_energies": {"chemical_potentials_from_elements_at_0_K_eV": {"Li": -2.94}, "in_equilibrium_with": ["solid Li₂O from the Materials Project"]}, "unpaired_electrons": {"0": 1, "-1": 0}, "capture_of_a_carrier": {"charge_before": 0, "captures": "electron", "zero_phonon_line_eV": 2.85, "relaxation_energy_eV": 1.32, "mean_phonon_energy_meV": 100, "huang_rhys_factor": 13.3, "classical_barrier_to_nonradiative_capture_eV": 0.44, "emission_peak_if_radiative_eV": 1.52, "emission_width_at_300_K_eV": 0.87}}, "ground_state": {"method": "r²SCAN", "program": "our DFT code", "energy_above_hull_meV_per_atom": 22, "magnetic_order": "none"}, "notes_on_the_results": {"notes": ["Aligned by the mean electrostatic potential, HSE06's valence-band top lies 0.94 eV below r²SCAN's, and its conduction-band bottom 0.71 eV above r²SCAN's, whose gap is 3.25 eV with the supercell's settings. Unless it is said below, a deep level stays put while those edges move, so its depth changes by that edge's shift.", "At the level (0/−1) the hole is localised on a bonded pair of O that were 1.51 Å apart. Its energy is taken from the orbital that it empties, in the distorted cell with that orbital filled, since r²SCAN would spread it out, and moves with the valence-band top from r²SCAN to HSE06. It isn't known whether the defect can turn positive, since no starting structure put a second hole into the first one's distortion.", "At a charge of −1, its 5 nearest O (at first 1.95 to 2.05 Å away) move about 0.15 Å outwards. At a charge of 0 the defect has the localised hole. It is shared by two O that were already bonded, and hold 51% and 40% of its orbital. Their bond shortens from 1.51 to 1.37 Å. The first O's 4 bonds to Li, of 1.89 to 1.96 Å, lengthen by between 0.12 and 0.23 Å.", "By these energies the crystal can't form from O₂ at 1000 K and 1 bar (−1.10 eV for O), so the growth that needs the least of that gas is taken, whether or not it is the best.", "At a charge of 0 the defect can capture an electron from the conduction-band bottom, which frees 2.85 eV. The atoms then move, by 1.3 amu^½ Å in mass-weighted distance, and give 1.32 eV to phonons, so the emission peaks at 1.52 eV. Of that relaxation, 0.41 eV is the correction for the cell's size, mostly for the ions' polarisation beyond it. The motion and its forces are only those within the cell. By the forces that set off that motion, the phonons' mean energy is 100 meV, and so the Huang–Rhys factor is 13. That makes the band 0.86 eV wide at half its height in the cold, and 0.87 eV at 300 K. The two states' parabolas cross 0.44 eV up, which is the classical barrier to capture without light. Any error in HSE06's gap passes into these energies. Stiff modes rule the phonons' mean energy, so the Huang–Rhys factor is a lower bound. The electron is taken from its band's edge, though by this method it first traps itself in this crystal, by 2.15 eV, which would lower the zero-phonon line by as much. In our tests in GaN, this method's emission peaks were 0.15 to 0.9 eV too low.", "By this method a hole also traps itself in the perfect crystal, by 0.99 eV, so no more than the rest of its depth binds it to the defect.", "With the Fermi level less than 2.47 eV below the conduction-band bottom its energy is below zero, so it would form until it had pushed the Fermi level back.", "HSE06 often makes so wide a gap too narrow, by a few tenths of an eV or, in the widest, by over 2 eV, so levels may lie further from one edge or both than is given, and one just inside the true gap may be missed. The edges' error also passes into the formation energies of charged states, and of those with a shallow or localised carrier.", "The remaining notes are on the crystal's structure and ground state.", "The crystal lies 22 meV per atom above another structure of this formula, one from the Materials Project in space group P6_3/mmc."]}, "run_times": {"this_property": ["Our DFT code, r²SCAN single point (4 atoms, 245 k-points): 5 s on 4 vCPUs (AMD EPYC).", "Our DFT code, HSE06 single point with band energies (4 atoms, 144 k-points, bands at 2 k-points): 8 s on 16 vCPUs (AMD EPYC).", "Our DFT code, r²SCAN single point with band energies (4 atoms, 567 k-points, bands at 4 k-points): 6 s on 4 vCPUs (AMD EPYC).", "Our DFT code, r²SCAN DFPT Γ-point phonons, permittivity and Born charges with their ground state (4 atoms, 245 k-points, further k-points of its own for the field's response): 15 s on 4 vCPUs (AMD EPYC).", "pydefect, finite-size charge corrections, 23 runs: 2 to 4 s each on 4 vCPUs, summing to 62 s.", "Its runs, timed or not, include those on the perfect crystal, and any on an element, but not those behind its hull of competing phases."]}}